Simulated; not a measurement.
{"formula": "HfFeCo2B", "space_group": "P4/mmm", "property": "magnetocrystalline anisotropy and orbital moments", "method": {"name": "r²SCAN with spin–orbit coupling, in the projected form, by second variation, summed by tetrahedra, without the spins' canting", "program": "dft", "known_error": "On 20 ferromagnetic metals in our tests, given their measured structures and orders, it had the measured easy direction for 16 and the anisotropy constant within a factor of two for 10, but another order can reverse its sign. r²SCAN has no unique form for spins that can tilt. On 60 random magnets with small cells, in the DFT code but with smearing, older PAW data and coarser k-meshes, the spin–orbit part in its multicollinear form, which we trust less, differed from the projected form's by a median of 21%, and had the other sign for 6."}, "notes": ["The anisotropy field is 2K/M, the magnetic hardness is √(K/μ₀M²), and the bound on the energy product is for a coercivity as large as that field.", "With so heavy an element, second variation can be a third off a self-consistent result.", "The anisotropy is for 0 K, and includes the dipolar energy. We haven't tested the orbital moments against measurements.", "The remaining notes are on the crystal's structure and ground state.", "r²SCAN puts the magnetic metals Cr, Fe and Co too low in energy beside many of their compounds, so one that has been made can seem unstable, most of all where that element is among its competing phases.", "r²SCAN can give a metal moments that are too large, or that the real one lacks, and can choose the wrong order."], "caution": "The crystal's structure or ground state is in some doubt; see the notes after the results.", "values": {"anisotropy_constant_MJ_per_m3": 3.19, "anisotropy_energy_meV_per_magnetic_atom": 1.1, "easy_axis": "c", "direction_is_clear_of_the_k_point_error": true, "anisotropy_field_T": 27, "magnetic_hardness_parameter": 6.64, "bound_on_the_energy_product_kJ_per_m3": 18, "spin_magnetisation_T": 0.3, "orbital_moments_μB": {"spins along c": {"Hf": -0.011, "Fe": 0.046, "Co": -0.003}, "spins along a": {"Hf": -0.014, "Fe": 0.014, "Co": 0.007}}}, "structure": {"cell": {"a": 3.825, "c": 3.877}, "sites": [["Hf", "1a", 0, 0, 0], ["Fe", "1c", 0.5, 0.5, 0], ["Co", "2e", 0, 0.5, 0.5], ["B", "1d", 0.5, 0.5, 0.5]], "relaxed_in": "r²SCAN", "starting_structure": "a calculated one from the Alexandria database"}, "ground_state": {"method": "r²SCAN", "program": "dft", "energy_above_hull_meV_per_atom": 269, "magnetic_order": "ferromagnetic", "kind_of_order_is_decided_in_this_method": false}, "notes_on_the_results": {"notes": ["Spin–orbit coupling is added to the collinear state by second variation. In r²SCAN the spin moments within atomic spheres are Hf −0.20, Fe 1.12, Co 0.47, B −0.06 μB. The magnetic atoms are taken to be those of Fe.", "The easy axis is c. Spins at right angles to it, along a, cost 1.13 meV per magnetic atom more, so K = 3.19 MJ/m³, to within about 0.45 from the k-points and how they are summed.", "In meV per magnetic atom, the energy along a less that along c is made of +0.80 from spin–orbit coupling in second variation with smearing, +0.32 from removing the smearing and +0.01 from the dipolar fields between the atoms (without a sample's shape). Half the change in each element's spin–orbit energy is Hf +0.25, Fe −0.03, Co +0.36, B +0.00. That splits what two elements cause together equally between them, and would add up to the first part if second order were exact.", "Orbital moments are means over a site's atoms, projected on orthogonalised (Löwdin) atomic orbitals, in second variation, and positive where parallel to the atom's spin.", "The dipolar part is summed over the spin density of the run without spin–orbit coupling. It leaves out each atom's field on itself, taking an atom to be all the points that lie nearest to it. With touching spheres as the atoms, it would be +0.00 meV per magnetic atom, in place of +0.01.", "In its projected form, r²SCAN sees the spin density only along the direction that is being tested, so a tilt of the spins away from that direction has no exchange field. Symmetry lets the spins cant when they lie along some of these directions. The projected form leaves out the energy of that canting, which can exceed the whole anisotropy, and reverse its sign.", "The finest k-mesh has 18,522 points. The directions' energies are summed on it by tetrahedra, which have no smearing but converge more slowly with the k-mesh. The density, the spin and orbital moments and the elements' shares have a Gaussian smearing of 0.1 eV. The PAW data and the cutoff, of 561 eV, are the defaults of the DFT code.", "The remaining notes are on the crystal's structure and ground state.", "The magnetic order is undecided, since the lowest states are too close to rank with confidence."]}, "run_times": {"this_property": ["r²SCAN single point (5 atoms, 686 k-points, spin-polarised): 31 s on 4 vCPUs (Intel Xeon).", "NumPy and SciPy, dipolar sum over the spin density: 4 s on 4 vCPUs (Intel Xeon).", "r²SCAN single point with force-theorem magnetic anisotropy, continued from the converged state, 2 runs (5 atoms, 686 k-points, spin-polarised): 3.1 min (5,488-point k-mesh for the non-self-consistent bands) and 6.1 min (18,522-point k-mesh for the non-self-consistent bands) on 4 vCPUs (Intel Xeon).", "Together these used 39 vCPU-minutes."]}}